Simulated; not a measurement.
{"formula": "TiCoSb", "space_group": "F-43m", "property": "sound speeds, the Debye temperature, and rough estimates of the thermal conductivity", "method": {"name": "Christoffel's equation for sound, starting from the crystal as relaxed in optB86b-vdW", "program": "VASP 6.6.1", "run_in": "optB86b-vdW", "by_quantity": ["Debye temperature, longitudinal speed of sound, transverse speed of sound: optB86b-vdW, from the elastic constants"], "in_general": "The elastic constants, from strained cells in the ground state's own method, give the speeds and the Debye temperature. Cahill's model gives the conductivity of a glass, and Slack's formula a rough one for the crystal, with no scattering calculated and the anharmonicity guessed from Poisson's ratio. In our test on 51 measured crystals, with r²SCAN's elastic constants, Slack's was typically off by a factor of 2.6, either way. The ground state's own program gives the stresses. Our own scripts fit the elastic constants to them, and apply the published formulas."}, "values": {"longitudinal_sound_speed_of_a_polycrystal_in_km/s": 5.78, "shear_sound_speed_of_a_polycrystal_in_km/s": 3.2, "Debye_mean_of_the_sound_speeds_in_km/s": 3.56, "highest_sound_speed_in_any_direction_in_km/s": 6.0, "lowest_sound_speed_in_any_direction_in_km/s": 3.03, "acoustic_impedance_of_a_polycrystal_in_MRayl": 43.8, "Debye_temperature_from_the_elastic_constants_in_K": 415, "least_lattice_thermal_conductivity_at_300_K_by_Cahill's_model_in_W/(m_K)": 0.92, "lattice_thermal_conductivity_at_300_K_by_Slack's_formula_in_W/(m_K)": 25.9}, "structure": {"cell": {"a": 5.852}, "sites": [["Ti", "4a", 0, 0, 0], ["Co", "4c", 0.25, 0.25, 0.25], ["Sb", "4b", 0.5, 0.5, 0.5]], "relaxed_in": "optB86b-vdW", "starting_structure": "a calculated one from the Materials Project"}, "notes_on_the_results": {"notes": ["Sound, from the elastic constants by VASP's optB86b-vdW: in a polycrystal 5.78 km/s lengthwise and 3.20 in shear, from a bulk modulus of 150 GPa, a shear modulus of 77.7 GPa and a density of 7.57 g/cm³. Its acoustic impedance is 43.8 MRayl.", "The three waves' speeds in km/s are 6.00, 3.03 and 3.03 along a. Over all directions they range from 3.03 to 6.00.", "Debye temperature: 415 K, from a mean speed of 3.56 km/s, which is over the single crystal's directions and weights the slowest waves most.", "Cahill's model gives 0.92 W/(m K) at 300 K for the conductivity that its lattice would have as a glass, which is roughly the least that it could have.", "Slack's formula gives 26 W/(m K) at 300 K, for 3 atoms in the primitive cell and a Grüneisen parameter of 1.65, which is only guessed from Poisson's ratio, 0.28. No scattering of phonons was calculated."]}, "run_times": {"this_calculation": ["The learned potential PET-OMat, finite-difference Hessian to precondition DFT's relaxation, 2 runs (3 atoms): 8 s each on 4 vCPUs (AMD EPYC).", "VASP, optB86b-vdW relaxation in a fixed cell for the elastic constants, 2 runs (3 atoms, 7×7×7 k-mesh, 3 steps): 59 to 77 s each on 16 vCPUs (Intel Xeon).", "Together these used 37 vCPU-minutes."]}}